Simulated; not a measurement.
{"formula": "CsRbOsF6", "space_group": "P312", "property": "Bader charges", "method": {"name": "r²SCAN, with Bader's analysis of the density", "program": "our DFT code", "known_error": "In our tests on over 100 crystals, our DFT code's and VASP's mean charges of an element differed by 0.01 e in the median, and by about 0.3 e at most, in perchlorates, where our DFT code's match a calculation with all the electrons."}, "notes": ["A Bader charge is not an oxidation state: in a salt it's usually smaller, and in an alloy it also counts how the atoms share the space.", "Our own script averages the atoms' charges, and gives any maximum of the density on a bond between two like atoms of a non-metal or metalloid to those atoms.", "The values leave out spin–orbit coupling.", "The remaining notes are on the crystal's structure and ground state.", "The magnetic orders were compared without spin–orbit coupling, which is strong on Os, and can change which is lowest.", "r²SCAN can choose the wrong magnetic order, or give one to a crystal that really has none."], "caution": "The crystal's structure or ground state is in some doubt; see the notes after the results.", "values": {"mean_charges_e": {"Cs": 0.95, "Rb": 0.92, "Os": 2.33, "F": -0.7}, "mean_basin_volumes_Å3": {"Cs": 38.3, "Rb": 26.2, "Os": 12.2, "F": 17.2}}, "structure": {"cell": {"a": 6.516, "c": 5.696}, "sites": [["Cs", "1a", 0, 0, 0], ["Rb", "1d", "1/3", "2/3", 0.5], ["Os", "1f", "2/3", "1/3", 0.5], ["F", "6l", 0.4206, 0.0889, 0.6978]], "relaxed_in": "r²SCAN", "starting_structure": "a calculated one from the Alexandria database"}, "ground_state": {"method": "r²SCAN", "program": "our DFT code", "energy_above_hull_meV_per_atom": 67, "magnetic_order": "ferromagnetic", "kind_of_order_is_decided_in_this_method": false}, "notes_on_the_results": {"notes": ["The basins leave out 14% of the cell, where the density is under 0.001 electrons per bohr³.", "The remaining notes are on the crystal's structure and ground state.", "The magnetic order is undecided, since the lowest states are too close to rank with confidence.", "A distortion to a lower symmetry strains the crystal by up to 0.6% and shifts atoms by up to 0.05 Å, which is averaged out in the structure that is given.", "Without a U, the gap in r²SCAN of a compound with moments on an open d shell can be several times too narrow.", "By the formula's charges, its Os has four 5d electrons, and in an octahedron spin–orbit coupling usually leaves such an ion with no moment (J = 0). So the real crystal may well have no moments on Os, and no order of them. In our tests K₂OsBr₆ and Ba₂YIrO₆ kept their moments even with the coupling, though both are really non-magnetic (Warzanowski et al., doi:10.1103/PhysRevB.108.125120, 2023; and Hammerath et al., arXiv:1707.06027, 2017)."]}, "run_times": {"this_property": ["Our DFT code, r²SCAN single point with Bader charges (9 atoms, 192 k-points, spin-polarised): 34 s on 16 vCPUs (Intel Xeon)."]}}